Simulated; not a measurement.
{"formula": "Ba5Bi5O13", "space_group": "C2", "property": "electric field gradients and quadrupole couplings", "method": {"name": "r²SCAN", "program": "dft", "known_error": "In our tests on 74 crystals, 83 quadrupole couplings of various elements lay typically 10% from the measured ones, and within 25% four times in five, though small ones can be far off."}, "notes": ["The gradients are for atoms at rest. Vzz is the tensor's principal value of largest size. A coupling is the size of eQVzz/h, for the isotope's tabulated quadrupole moment Q (Stone, IAEA, INDC(NDS)-0833, 2021, and for Bi arXiv:2503.19488). A site's number counts its element's sites in the structure's order. The gradients are calculated with harder PAW data than usual, which can change the gradients at elements other than Bi by about a tenth.", "Spin–orbit coupling is left out, which can move the gradients at and beside Bi. In our tests it moved some heavy elements' by next to nothing, and Bi's in Bi₂Se₃ by over half."], "caution": "Some of these results are doubtful; see the notes after them.", "structure": {"cell": {"a": 11.173, "b": 5.968, "c": 25.743, "beta": 101.4}, "sites": [["Ba", "4c", 0.0409, 0.0575, 0.1513], ["Ba", "4c", 0.0745, 0.4607, 0.649], ["Ba", "4c", 0.148, 0.9033, 0.4594], ["Ba", "4c", 0.1572, 0.6026, 0.954], ["Ba", "4c", 0.2214, 0.5, 0.2501], ["Bi", "2a", 0, 0.1009, 0], ["Bi", "2b", 0, 0.4258, 0.5], ["Bi", "4c", 0.0746, 0.9826, 0.3012], ["Bi", "4c", 0.1177, 0.5221, 0.8006], ["Bi", "4c", 0.1906, 0.5795, 0.1029], ["Bi", "4c", 0.2265, 0.9309, 0.6059], ["O", "4c", -0.0001, 0.7844, 0.2344], ["O", "4c", 0.0137, 0.2747, 0.2442], ["O", "4c", 0.0883, 1.0002, 0.6683], ["O", "4c", 0.0295, 0.5971, 0.1326], ["O", "4c", 0.1224, 0.8679, 0.0427], ["O", "4c", 0.0773, 0.7048, 0.551], ["O", "4c", 0.1483, 0.2106, 0.5679], ["O", "4c", 0.1074, 0.1165, 0.9423], ["O", "4c", 0.1608, 0.4023, 0.4544], ["O", "4c", 0.1262, 0.3662, 0.039], ["O", "4c", 0.2483, 0.7941, 0.8442], ["O", "4c", 0.1339, 0.6541, 0.3439], ["O", "4c", 0.2302, 0.5102, 0.7432]], "relaxed_in": "r²SCAN", "starting_structure": "a calculated one from the Materials Project"}, "values": {"sites": {"Ba1": {"Vzz_1e21_V_per_m2": 17.6, "asymmetry": 0.25, "isotope": "137Ba", "quadrupole_coupling_size_MHz": 100, "highest_NQR_line_MHz": 50.7}, "Ba2": {"Vzz_1e21_V_per_m2": 15.3, "asymmetry": 0.17, "isotope": "137Ba", "quadrupole_coupling_size_MHz": 87.0, "highest_NQR_line_MHz": 43.7}, "Ba3": {"Vzz_1e21_V_per_m2": -8.7, "asymmetry": 0.82, "isotope": "137Ba", "quadrupole_coupling_size_MHz": 49.6, "highest_NQR_line_MHz": 27.4}, "Ba4": {"Vzz_1e21_V_per_m2": 4.96, "asymmetry": 0.52, "isotope": "137Ba", "quadrupole_coupling_size_MHz": 28.3, "highest_NQR_line_MHz": 14.8}, "Ba5": {"Vzz_1e21_V_per_m2": 13.2, "asymmetry": 0.56, "isotope": "137Ba", "quadrupole_coupling_size_MHz": 75.3, "highest_NQR_line_MHz": 39.6}, "Bi1": {"Vzz_1e21_V_per_m2": -28.2, "asymmetry": 0.43, "Vzz_axis": "towards a neighbouring O", "isotope": "209Bi", "quadrupole_coupling_size_MHz": 288, "highest_NQR_line_MHz": 47.2}, "Bi2": {"Vzz_1e21_V_per_m2": -35.6, "asymmetry": 0.22, "Vzz_axis": "along b", "isotope": "209Bi", "quadrupole_coupling_size_MHz": 363, "highest_NQR_line_MHz": 60.3}, "Bi3": {"Vzz_1e21_V_per_m2": -34.5, "asymmetry": 0.18, "Vzz_axis": "at 45° to its shortest bond (to O)", "isotope": "209Bi", "quadrupole_coupling_size_MHz": 353, "highest_NQR_line_MHz": 58.6}, "Bi4": {"Vzz_1e21_V_per_m2": -39.5, "asymmetry": 0.24, "Vzz_axis": "at 45° to its shortest bond (to O)", "isotope": "209Bi", "quadrupole_coupling_size_MHz": 403, "highest_NQR_line_MHz": 66.9}, "Bi5": {"Vzz_1e21_V_per_m2": -40.6, "asymmetry": 0.44, "Vzz_axis": "at 47° to its shortest bond (to O)", "isotope": "209Bi", "quadrupole_coupling_size_MHz": 414, "highest_NQR_line_MHz": 67.9}, "Bi6": {"Vzz_1e21_V_per_m2": -71.6, "asymmetry": 0.07, "Vzz_axis": "at 13° to its shortest bond (to O)", "isotope": "209Bi", "quadrupole_coupling_size_MHz": 731, "highest_NQR_line_MHz": 122}, "O1": {"Vzz_1e21_V_per_m2": 11.7, "asymmetry": 0.21, "isotope": "17O", "quadrupole_coupling_size_MHz": 7.26, "highest_NQR_line_MHz": 2.16}, "O2": {"Vzz_1e21_V_per_m2": 6.1, "asymmetry": 0.08, "isotope": "17O", "quadrupole_coupling_size_MHz": 3.78, "highest_NQR_line_MHz": 1.13}, "O3": {"Vzz_1e21_V_per_m2": 6.78, "asymmetry": 0.06, "isotope": "17O", "quadrupole_coupling_size_MHz": 4.2, "highest_NQR_line_MHz": 1.26}, "O4": {"Vzz_1e21_V_per_m2": 7.37, "asymmetry": 0.11, "isotope": "17O", "quadrupole_coupling_size_MHz": 4.56, "highest_NQR_line_MHz": 1.36}, "O5": {"Vzz_1e21_V_per_m2": 10.1, "asymmetry": 0.04, "isotope": "17O", "quadrupole_coupling_size_MHz": 6.25, "highest_NQR_line_MHz": 1.87}, "O6": {"Vzz_1e21_V_per_m2": 6.93, "asymmetry": 0.3, "isotope": "17O", "quadrupole_coupling_size_MHz": 4.29, "highest_NQR_line_MHz": 1.26}, "O7": {"Vzz_1e21_V_per_m2": 9.47, "asymmetry": 0.06, "isotope": "17O", "quadrupole_coupling_size_MHz": 5.86, "highest_NQR_line_MHz": 1.76}, "O8": {"Vzz_1e21_V_per_m2": 12.8, "asymmetry": 0.13, "isotope": "17O", "quadrupole_coupling_size_MHz": 7.91, "highest_NQR_line_MHz": 2.37}, "O9": {"Vzz_1e21_V_per_m2": 6.0, "asymmetry": 0.1, "isotope": "17O", "quadrupole_coupling_size_MHz": 3.71, "highest_NQR_line_MHz": 1.11}, "O10": {"Vzz_1e21_V_per_m2": 11.3, "asymmetry": 0.21, "isotope": "17O", "quadrupole_coupling_size_MHz": 7.02, "highest_NQR_line_MHz": 2.09}, "O11": {"Vzz_1e21_V_per_m2": 5.94, "asymmetry": 0.04, "isotope": "17O", "quadrupole_coupling_size_MHz": 3.68, "highest_NQR_line_MHz": 1.1}, "O12": {"Vzz_1e21_V_per_m2": 6.19, "asymmetry": 0.16, "isotope": "17O", "quadrupole_coupling_size_MHz": 3.83, "highest_NQR_line_MHz": 1.14}, "O13": {"Vzz_1e21_V_per_m2": 6.86, "asymmetry": 0.4, "isotope": "17O", "quadrupole_coupling_size_MHz": 4.25, "highest_NQR_line_MHz": 1.24}}}, "ground_state": {"method": "r²SCAN", "program": "dft", "energy_above_hull_meV_per_atom": 57, "magnetic_order": "none"}, "notes_on_the_results": {"notes": ["By Löwdin's projections, Bi4's p orbital along the axis of Vzz holds 0.71 electrons, and the two across it 0.57 each on average; Bi5's p orbital along the axis of Vzz holds 0.72 electrons, and the two across it 0.57 each on average; Bi6's p orbital along the axis of Vzz holds 0.75 electrons, and the two across it 0.56 each on average. These counts move charge from anions to cations, so they compare only between sites with like neighbours, and to about 0.03 electron. In our tests an imbalance of under 0.2 electron followed the gradient poorly.", "Where the asymmetry is near 1, Vzz's sign and axis say little.", "The remaining notes are on the crystal's structure and ground state.", "The crystal's relaxation moved far from the starting structure.", "The ground state's band edges weren't searched for again with spin–orbit coupling, so its gap with that may be too wide.", "At its size, the gap in r²SCAN is typically 20 to 40% too narrow, by our tests, and can be under half the real one."]}, "run_times": {"this_property": ["r²SCAN single point with electric field gradients (46 atoms, 60 k-points, 800 eV cutoff): 2.8 min on 16 vCPUs (AMD EPYC).", "r²SCAN single point (46 atoms, 60 k-points): 94 s on 16 vCPUs (AMD EPYC).", "Together these used 70 vCPU-minutes."]}}